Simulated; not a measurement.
{"formula": "Ag2NiFeF7", "space_group": "Imma", "property": "band gap and magnetic moments under pressure", "method": {"name": "r²SCAN+U (U = 2.4 eV on Ni and 2.5 eV on Fe), from cells of slightly less and more volume with the shape and atoms relaxed, at 0 K", "program": "dft", "known_error": "In our tests of r²SCAN on nine mostly stiff crystals without moments, the gap's dE/d ln V was on average 1.0 eV from the measured one and its dE/dP 7 meV per GPa, though a soft crystal's error per GPa can be many times that, and those tests say nothing of a magnet's slopes."}, "notes": ["The remaining notes are on the crystal's structure and ground state.", "In our tests on five chlorides and bromides, the gap in r²SCAN with a U was up to 1.5 eV too narrow. We have tested no fluoride, whose gap may be several eV too narrow.", "r²SCAN+U can choose the wrong magnetic order, or give one to a crystal that really has none."], "caution": "The crystal's structure or ground state is in some doubt; see the notes after the results.", "values": {"gap_slope_with_pressure_meV_per_GPa": -37.0, "gap_slope_with_log_volume_eV": 3.13, "least_direct_gap_slope_with_log_volume_eV": 3.29, "log_moment_slope_with_log_volume": 0.05, "hydrostatic_bulk_modulus_GPa": 84.5}, "structure": {"cell": {"a": 7.43, "b": 10.344, "c": 7.557}, "sites": [["Ag", "4a", 0, 0, 0], ["Ag", "4c", 0.25, 0.25, 0.25], ["Ni", "4b", 0, 0, 0.5], ["Fe", "4d", 0.25, 0.25, 0.75], ["F", "4e", 0, 0.25, 0.8381], ["F", "8h", 0, 0.0964, 0.272], ["F", "16j", 0.1968, 0.1198, 0.5771]], "relaxed_in": "r²SCAN+U (U = 2.4 eV on Ni and 2.5 eV on Fe)", "starting_structure": "a calculated one from the Materials Project"}, "ground_state": {"method": "r²SCAN+U", "program": "dft", "energy_above_hull_meV_per_atom": 9, "band_gap_eV": 1.22, "magnetic_order": "ferrimagnetic"}, "notes_on_the_results": {"notes": ["With 2% less and more volume (steps of 0.02 in ln V), and the shape and atoms relaxed, in the same magnetic order, the pressure changes by +1.77 and −1.61 GPa, which is a bulk modulus of 84.5 GPa. Each 1% of volume changes a by 0.25%, b by 0.28% and c by 0.47%.", "The r²SCAN+U gap changes by −63 meV when squeezed and by +62 meV when stretched, so dE/d ln V is 3.13 eV and dE/dP is −37.0 meV per GPa.", "The least direct gap changes by −64 meV when squeezed and by +68 meV when stretched, so its dE/d ln V is 3.29 eV and its dE/dP is −39.0 meV per GPa.", "The integral of the spin density's size, which is 0.62 μB per atom, changes by −0.09% when squeezed and by +0.09% when stretched, so d ln m/d ln V is 0.05. The net moment doesn't change.", "The remaining notes are on the crystal's structure and ground state.", "A non-collinear magnetic order, of which none was calculated, is likely to be lower."]}, "run_times": {"this_property": ["r²SCAN+U relaxation in a fixed cell, 6 runs (22 atoms, 5×5×5 k-mesh, spin-polarised): from 18 s (1 step) to 59 s (3 steps) on 16 vCPUs, summing to 3.7 min.", "r²SCAN+U single point with band energies, 3 runs (22 atoms, 5×5×5 k-mesh, bands at 19 k-points, spin-polarised): 24 to 35 s each on 16 vCPUs (Intel Xeon), summing to 93 s.", "Together these used 84 vCPU-minutes."]}}